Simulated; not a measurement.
{"material": "amorphous Hf₆₆Si₂₉Al₅ oxide", "family": "optical oxide films and glasses", "design": {"base": "Hf", "second": "Si", "second_percent": 29, "third": "Al", "third_percent": 5, "fourth": null, "fourth_percent": 0}, "nominal_atomic_percent": {"Al": 1.68, "Hf": 22.18, "O": 66.39, "Si": 9.75}, "method": "One cell of this glass, which learned potentials quenched from the melt and DFT then relaxed. One cell's values scatter about the glass's. Springs kept the hot anions from pairing. So fast a quench leaves more disorder than a real glass has, and the composition may really crystallise or unmix. VASP then calculated the cells in r²SCAN+rVV10 at one k-point, without spin. A cell counts as relaxed if no force is over 0.15 eV/Å. A learned potential proposes how the ions follow a strain or a field, and directions in which it slides are pinned. That can leave one cell's modulus a fifth too high. The moduli are Voigt's averages, an upper bound. Neighbours are counted within 1.32 times the cation's usual distance to its three nearest anions, and their means are over the cations. The mean bond length averages each kind of bond's median. The formation energy is from the elements' crystals and molecules, whose runs had their own cutoff and k-meshes, with no correction. The electrons' responses are plain r²SCAN's. The spectrum is of independent electrons on a finer mesh, with the empty bands raised by HSE06's shift. Tauc's line is fitted where α is 30,000 to 200,000 per cm, and no gap is given where it ends well below the cells' lowest transitions. The index is at 633 nm, from ε∞ in a finite field, with that spectrum's dispersion.", "check_against_measurements": {"summary": "Against measurements on dense films and bulk glasses of oxides and oxynitrides, this method's mean error, and its root-mean-square error in a change, were: density 1% low and 5% (45 cases); Young's modulus 18% low and 21% (29 cases); index 1% high and 3% (34 cases); dielectric constant κ 3% low and 37% (76 cases); Tauc gap 13% low and 23% (31 cases, and 1 with no value). Over amorphous materials of all sorts, they were 1% high and 2% for 50 bond lengths, and 1% high and 13% for 53 coordination numbers. No formation energy or thermal conductivity was compared.", "properties": {"density": {"bar": "met", "least_change_taken_as_resolved": "12%"}, "Young's modulus": {"bar": "missed, with an error in a change of 21% (23% among films), against a bar of 11% and 64% for predicting no change", "least_change_taken_as_resolved": "26%"}, "refractive index": {"bar": "missed, with an error in a change of 4.1% among films, against a bar of 3.5% and 19% for predicting no change", "least_change_taken_as_resolved": "7%"}, "dielectric constant κ": {"bar": "missed, with an error in a change of 37% (45% among films), against a bar of 15% and 90% for predicting no change", "least_change_taken_as_resolved": "57%"}, "Tauc gap": {"bar": "missed, with an error in a change of 23%, against a bar of 9% and 39% for predicting no change", "least_change_taken_as_resolved": "26%"}, "mean bond length": {"bar": "missed, with an error in a change of 2.7% among films, against a bar of 2% and 22% for predicting no change", "least_change_taken_as_resolved": "4%"}, "mean coordination number": {"bar": "missed, with an error in a change of 13% (15% among films), against a bar of 10% and 69% for predicting no change", "least_change_taken_as_resolved": "17%"}}}, "atoms_in_the_cell": {"Al": 2, "Hf": 22, "O": 67, "Si": 10}, "density_g_per_cm3": 7.003, "youngs_modulus_gpa": 108.796, "mean_coordination": 5.471, "mean_bond_length_angstrom": 1.976, "formation_energy_ev_per_atom": -3.446, "static_dielectric_constant": 12.604, "refractive_index": 1.897, "tauc_gap_ev": 5.874, "bulk_modulus_gpa": 82.685, "shear_modulus_gpa": 42.475, "electronic_dielectric_constant": 3.515, "hse06_gap_between_levels_at_gamma_ev": 5.863, "failures": [], "structure_from_the_learned_potential": {"cubic_cell_side_angstrom": 10.837, "positions_angstrom": {"Al": [[1.985, 3.384, 0.781], [6.199, 1.829, 8.248]], "Hf": [[3.485, 0.278, 6.676], [3.505, 2.892, 8.971], [1.633, 5.7, 3.846], [6.625, 1.569, 4.657], [0.417, 5.53, 9.191], [9.769, 2.815, 7.718], [6.708, 4.481, 6.344], [7.341, 4.769, 3.0], [4.753, 7.571, 2.585], [8.003, 8.026, 2.817], [6.004, 3.428, 0.17], [10.449, 2.403, 3.788], [8.401, 0.422, 9.518], [6.164, 10.805, 1.268], [10.794, 7.851, 6.086], [1.624, 3.239, 6.15], [9.183, 10.365, 4.707], [2.474, 0.002, 1.447], [9.438, 3.423, 0.49], [3.555, 6.26, 10.165], [9.766, 10.429, 1.379], [1.097, 0.513, 9.329]], "O": [[2.327, 1.54, 5.201], [1.827, 4.641, 10.305], [4.999, 9.806, 6.785], [5.039, 5.527, 6.183], [3.385, 5.109, 8.382], [0.561, 4.252, 7.555], [7.821, 7.227, 9.695], [10.664, 2.228, 5.883], [4.593, 0.882, 4.921], [2.14, 9.827, 8.563], [1.528, 7.588, 7.257], [1.968, 1.7, 7.884], [7.821, 5.749, 4.973], [4.447, 1.209, 8.314], [6.458, 6.616, 3.021], [3.937, 3.389, 0.099], [7.395, 8.477, 7.359], [7.091, 5.439, 8.005], [2.395, 5.245, 5.832], [3.761, 5.886, 3.554], [1.473, 7.689, 4.542], [6.639, 3.565, 4.393], [2.059, 1.784, 10.623], [6.092, 1.169, 2.77], [10.154, 5.832, 0.055], [0.622, 6.341, 2.289], [1.09, 3.755, 4.238], [1.53, 7.228, 9.729], [6.225, 8.891, 2.078], [9.024, 8.28, 4.512], [8.875, 4.127, 6.437], [10.204, 0.95, 8.522], [8.357, 10.073, 2.837], [8.792, 6.163, 2.202], [2.081, 9.678, 2.951], [5.531, 3.329, 8.991], [3.627, 7.188, 1.055], [7.676, 4.586, 10.433], [0.244, 3.165, 1.615], [9.745, 7.145, 7.807], [10.137, 3.727, 9.495], [6.37, 2.435, 6.559], [9.299, 4.092, 3.794], [7.297, 10.51, 5.632], [3.607, 3.325, 6.837], [8.638, 1.531, 4.427], [7.785, 3.318, 1.65], [6.467, 1.472, 10.653], [10.583, 5.942, 5.17], [2.905, 1.533, 2.61], [9.746, 8.284, 1.477], [10.446, 9.773, 6.074], [0.772, 10.36, 0.339], [7.954, 10.218, 0.372], [4.031, 8.519, 4.106], [9.173, 9.446, 9.024], [4.242, 10.414, 0.835], [8.014, 2.257, 8.559], [2.598, 4.35, 2.136], [5.545, 5.809, 10.25], [2.395, 9.796, 5.702], [5.425, 4.368, 2.045], [6.848, 0.064, 8.208], [4.037, 3.301, 4.051], [10.572, 0.491, 3.061], [9.493, 1.387, 0.266], [3.784, 7.76, 8.878]], "Si": [[3.685, 4.985, 6.781], [7.028, 5.806, 9.549], [9.265, 5.036, 5.14], [4.033, 4.421, 2.875], [10.161, 6.677, 1.433], [3.484, 1.778, 4.092], [6.58, 9.83, 6.984], [2.257, 8.184, 8.56], [8.543, 8.067, 8.483], [2.507, 8.959, 4.349]]}}, "structure_relaxed_by_dft": {"cubic_cell_side_angstrom": 10.814, "positions_angstrom": {"Al": [[1.992, 3.382, 0.782], [6.179, 1.82, 8.235]], "Hf": [[3.475, 0.27, 6.669], [3.486, 2.9, 8.955], [1.635, 5.685, 3.837], [6.609, 1.568, 4.637], [0.398, 5.536, 9.143], [9.749, 2.804, 7.697], [6.695, 4.461, 6.33], [7.329, 4.762, 2.985], [4.746, 7.566, 2.602], [7.992, 8.009, 2.83], [5.993, 3.427, 0.172], [10.433, 2.397, 3.772], [8.374, 0.425, 9.501], [6.145, 10.774, 1.252], [10.776, 7.839, 6.067], [1.624, 3.241, 6.134], [9.184, 10.354, 4.705], [2.455, 0.007, 1.424], [9.421, 3.425, 0.48], [3.524, 6.216, 10.176], [9.741, 10.406, 1.379], [1.093, 0.506, 9.297]], "O": [[2.329, 1.54, 5.196], [1.811, 4.637, 10.282], [4.984, 9.771, 6.759], [5.04, 5.532, 6.184], [3.359, 5.102, 8.37], [0.551, 4.254, 7.525], [7.781, 7.226, 9.688], [10.64, 2.215, 5.862], [4.593, 0.869, 4.906], [2.157, 9.804, 8.537], [1.535, 7.551, 7.25], [1.95, 1.727, 7.879], [7.808, 5.748, 4.958], [4.43, 1.205, 8.293], [6.447, 6.607, 3.024], [3.918, 3.394, 0.108], [7.394, 8.45, 7.332], [7.105, 5.427, 7.987], [2.391, 5.239, 5.811], [3.767, 5.885, 3.563], [1.469, 7.674, 4.531], [6.626, 3.56, 4.381], [2.053, 1.775, 10.604], [6.063, 1.183, 2.74], [10.129, 5.818, 0.045], [0.615, 6.328, 2.284], [1.089, 3.744, 4.222], [1.525, 7.216, 9.72], [6.218, 8.874, 2.077], [9.064, 8.262, 4.51], [8.847, 4.104, 6.413], [10.176, 0.956, 8.516], [8.338, 10.049, 2.847], [8.766, 6.151, 2.188], [2.079, 9.661, 2.937], [5.512, 3.325, 8.97], [3.618, 7.157, 1.078], [7.67, 4.571, 10.406], [0.25, 3.156, 1.611], [9.734, 7.11, 7.809], [10.113, 3.73, 9.463], [6.35, 2.418, 6.542], [9.28, 4.081, 3.777], [7.287, 10.487, 5.613], [3.607, 3.328, 6.819], [8.617, 1.533, 4.399], [7.763, 3.306, 1.633], [6.455, 1.457, 10.598], [10.573, 5.919, 5.164], [2.897, 1.531, 2.598], [9.724, 8.269, 1.474], [10.412, 9.759, 6.115], [0.756, 10.339, 0.322], [7.937, 10.188, 0.377], [4.03, 8.522, 4.124], [9.159, 9.425, 9.016], [4.222, 10.385, 0.818], [7.99, 2.259, 8.533], [2.594, 4.355, 2.139], [5.526, 5.754, 10.235], [2.355, 9.787, 5.697], [5.418, 4.369, 2.037], [6.834, 0.059, 8.182], [4.034, 3.295, 4.044], [10.564, 0.471, 3.071], [9.47, 1.387, 0.275], [3.79, 7.73, 8.897]], "Si": [[3.677, 4.995, 6.768], [7.008, 5.792, 9.531], [9.248, 5.025, 5.126], [4.031, 4.424, 2.874], [10.137, 6.664, 1.421], [3.484, 1.769, 4.08], [6.567, 9.8, 6.96], [2.272, 8.158, 8.549], [8.526, 8.045, 8.472], [2.497, 8.951, 4.344]]}}, "run_times": ["melt and quench on the learned potential PET-MAD-S 1.6 (with VASP's single points, to correct its pressure), 6 runs (98 to 101 atoms): 3,438 to 6,600 s each on 4 vCPUs (AMD EPYC, Intel Xeon).", "r²SCAN+rVV10 relaxation in VASP, 6 runs (98 to 101 atoms): 397 to 905 s each on 16 vCPUs (AMD EPYC, Intel Xeon).", "r²SCAN response to a field in VASP, 4 runs (98 to 101 atoms): 733 to 1,504 s each on 16 vCPUs (AMD EPYC, Intel Xeon).", "r²SCAN+rVV10 force constants in VASP, 4 runs (98 to 101 atoms): 495 to 974 s each on 16 vCPUs (AMD EPYC, Intel Xeon).", "r²SCAN+rVV10 elastic constants in VASP, 5 runs (99 to 101 atoms): 949 to 1,367 s each on 16 vCPUs (AMD EPYC, Intel Xeon).", "HSE06 levels in VASP, 4 runs (98 to 101 atoms): 151 to 201 s each on 16 vCPUs (AMD EPYC).", "r²SCAN optical spectrum in VASP, 4 runs (98 to 101 atoms): 595 to 964 s each on 16 vCPUs (AMD EPYC).", "r²SCAN+rVV10 elastic constants in VASP, with no result: 1,303 s on 16 vCPUs (AMD EPYC)."]}